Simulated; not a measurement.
{"material": "amorphous Si₀.₆Al₀.₄O₁.₈ on InAs", "family": "amorphous insulators on silicon, germanium and other cubic channels", "design": {"channel": "InAs", "host": "Si", "guest": "Al", "share": 0.4, "nitrogen": 0}, "what": "one cell of amorphous Si₀.₆Al₀.₄O₁.₈", "formula": "Al16O72Si24", "method": "Quenched from the melt with the learned potential PET-MAD, which also gave the vibrations, and relaxed with its cell in r²SCAN (our DFT code). The gap with vibrations is from one snapshot, so its difference from the gap at rest is noisy. A gap is at Γ. It passes over one filled level for every 20 anions, and up to as many empty ones that are spread over fewer than ten atoms. The optical permittivity is from r²SCAN in VASP.", "check_against_measurements": {"summary": "This method failed its check, against internal photoemission from one group on 12 channels and photoemission from seven groups on silicon. Between channels, a change in the insulator's conduction edge over the channel's valence edge was 0.68 eV off (root mean square), where 0.5 was allowed and predicting no change gives 0.70. A change of insulator was 0.69 eV off for electrons, against 0.64, and 0.87 for holes, against 0.92. Without silica, both were about twice as far off as predicting no change. Against internal photoemission, the conduction edges of insulators other than silica lay 0.5 eV too low on silicon, on average, and 0.5 eV too high on germanium. Barriers for holes were 0.7 eV too high on average, and Al₂O₃'s and HfO₂'s on silicon 0.9 to 2.3 eV too high. Nine of the alloy channels weren't compared, SiGe among them. The channel's gap, which the barrier for electrons subtracts, is unchecked, as are the density, the permittivity and the bonds.", "properties": {}}, "caveats": ["By our own rule, a cell is partly crystallised if its cations' strongest Bragg peak is over half a perfect crystal's. Glassy ones have 0.15 to 0.4 of it, and some lie between.", "The hybrid's gaps of these glasses can miss those of real films by about 2 eV either way. Silica's is 9.9 eV against a measured 8.9 (Afanas'ev and Stesmans, 2000)."], "quench_ps": 13.8, "partly_crystallised": false, "density_g_cm3": 2.287, "optical_permittivity_zz": 2.185, "gap_ev": {"r2scan": 5.149, "hse06": 6.244, "dielectric_dependent_pbe0": 9.144, "dielectric_dependent_pbe0_with_vibrations": 8.674}, "cations": {"Al": {"anions_around": 4.438, "median_bond_angstrom": 1.805}, "Si": {"anions_around": 4.0, "median_bond_angstrom": 1.618}}, "largest_force_left_ev_angstrom": 0.043, "structure_from_learned_potential": {"lattice_angstrom": [[11.967, 0.0, 0.0], [0.0, 11.967, 0.0], [0.0, 0.0, 11.967]], "sites_fractional": [["O", 0.3236, 0.1329, 0.4032], ["O", 0.0156, 0.8588, 0.8757], ["O", 0.9548, 0.3262, 0.4043], ["O", 0.8207, 0.4343, 0.2683], ["Si", 0.5927, 0.1722, 0.2766], ["Si", 0.663, 0.2294, 0.0607], ["Al", 0.5624, 0.2172, 0.6721], ["Si", 0.5281, 0.0711, 0.8966], ["O", 0.3479, 0.5852, 0.0065], ["O", 0.5633, 0.7596, 0.4384], ["O", 0.2116, 0.8771, 0.7684], ["Si", 0.8227, 0.3365, 0.9095], ["O", 0.4799, 0.1917, 0.5395], ["O", 0.7223, 0.7965, 0.7459], ["O", 0.0928, 0.1995, 0.5166], ["Si", 0.6185, 0.7057, 0.7437], ["Al", 0.3184, 0.984, 0.4717], ["O", 0.899, 0.6717, 0.9286], ["O", 0.0409, 0.9683, 0.6383], ["Al", 0.0194, 0.3225, 0.0402], ["O", 0.3683, 0.478, 0.2103], ["Al", 0.0281, 0.2907, 0.7707], ["O", 0.5255, 0.4741, 0.8642], ["Si", 0.625, 0.4555, 0.7779], ["O", 0.1902, 0.9733, 0.9638], ["O", 0.2177, 0.7616, 0.3191], ["Si", 0.2848, 0.5108, 0.1079], ["O", 0.6158, 0.6326, 0.258], ["O", 0.193, 0.7501, 0.9435], ["O", 0.9709, 0.3326, 0.641], ["O", 0.4643, 0.5603, 0.3921], ["O", 0.0119, 0.74, 0.2805], ["O", 0.4289, 0.7457, 0.2729], ["Al", 0.1209, 0.7899, 0.4214], ["O", 0.5943, 0.3543, 0.6944], ["O", 0.7374, 0.4202, 0.8486], ["O", 0.0333, 0.5155, 0.3328], ["O", 0.904, 0.2649, 0.8353], ["O", 0.1378, 0.2012, 0.7327], ["Si", 0.1491, 0.8665, 0.8857], ["Si", 0.6815, 0.6916, 0.1518], ["Si", 0.9492, 0.403, 0.292], ["O", 0.0125, 0.3685, 0.1804], ["Si", 0.9757, 0.9727, 0.5252], ["O", 0.3462, 0.6437, 0.8118], ["O", 0.6077, 0.0759, 0.3681], ["O", 0.3032, 0.4037, 0.8373], ["O", 0.5152, 0.1212, 0.7732], ["Si", 0.9171, 0.7467, 0.1842], ["O", 0.6356, 0.355, 0.1045], ["Si", 0.2312, 0.335, 0.925], ["Al", 0.7534, 0.028, 0.6172], ["Si", 0.3191, 0.7043, 0.9275], ["O", 0.2506, 0.0577, 0.5985], ["O", 0.9457, 0.6142, 0.1386], ["O", 0.0573, 0.1847, 0.0516], ["O", 0.5706, 0.7102, 0.867], ["Si", 0.3193, 0.8232, 0.2616], ["Al", 0.3487, 0.0874, 0.2556], ["O", 0.2478, 0.5255, 0.3859], ["Si", 0.3673, 0.477, 0.3466], ["Si", 0.7322, 0.906, 0.8269], ["O", 0.7873, 0.7574, 0.2132], ["Al", 0.8625, 0.5658, 0.0215], ["O", 0.6484, 0.5764, 0.7128], ["O", 0.1848, 0.586, 0.1499], ["O", 0.6044, 0.7809, 0.0884], ["Si", 0.3706, 0.2433, 0.4752], ["O", 0.2732, 0.0695, 0.1323], ["O", 0.6775, 0.1511, 0.1706], ["O", 0.4666, 0.1629, 0.2292], ["Si", 0.919, 0.8021, 0.9516], ["Al", 0.1805, 0.119, 0.0248], ["O", 0.5353, 0.7661, 0.6504], ["O", 0.0944, 0.3525, 0.9002], ["Al", 0.3907, 0.514, 0.8608], ["O", 0.7802, 0.2427, 0.996], ["O", 0.1098, 0.4287, 0.5177], ["O", 0.9005, 0.4217, 0.9916], ["Si", 0.1905, 0.1819, 0.6129], ["Al", 0.5692, 0.0664, 0.5036], ["Si", 0.5522, 0.8443, 0.5425], ["Al", 0.6895, 0.3864, 0.2347], ["Al", 0.5447, 0.8141, 0.9616], ["Al", 0.3235, 0.9484, 0.0352], ["O", 0.2406, 0.3977, 0.0492], ["O", 0.7303, 0.5913, 0.0768], ["O", 0.1004, 0.6583, 0.4865], ["O", 0.2609, 0.207, 0.9414], ["Al", 0.069, 0.6138, 0.223], ["O", 0.6631, 0.1385, 0.5983], ["O", 0.3397, 0.9483, 0.3238], ["Si", 0.1258, 0.5362, 0.4417], ["O", 0.6548, 0.9339, 0.5515], ["O", 0.2996, 0.8497, 0.1355], ["O", 0.3965, 0.8124, 0.9577], ["O", 0.584, 0.1681, 0.971], ["Al", 0.1813, 0.931, 0.6424], ["O", 0.3859, 0.3517, 0.3971], ["O", 0.6236, 0.2966, 0.325], ["O", 0.7788, 0.007, 0.7557], ["O", 0.8058, 0.8741, 0.9336], ["Si", 0.0253, 0.3207, 0.5209], ["O", 0.953, 0.8265, 0.0823], ["O", 0.862, 0.0346, 0.5223], ["Si", 0.5182, 0.6751, 0.3423], ["O", 0.2221, 0.8725, 0.5124], ["O", 0.0168, 0.8977, 0.4272], ["O", 0.428, 0.02, 0.9658], ["O", 0.4586, 0.9501, 0.5216], ["O", 0.6071, 0.9433, 0.8878], ["O", 0.2866, 0.271, 0.5768]]}, "structure_after_r2scan": {"lattice_angstrom": [[12.047, 0.044, -0.182], [0.044, 11.229, -0.146], [-0.182, -0.146, 12.124]], "sites_fractional": [["O", 0.3178, 0.1211, 0.4064], ["O", 0.0152, 0.8675, 0.8813], ["O", 0.9515, 0.33, 0.4043], ["O", 0.8218, 0.4558, 0.2715], ["Si", 0.5893, 0.1964, 0.2778], ["Si", 0.6626, 0.243, 0.0635], ["Al", 0.5502, 0.2122, 0.6825], ["Si", 0.5306, 0.0777, 0.9029], ["O", 0.3393, 0.5639, 0.0116], ["O", 0.5786, 0.756, 0.4114], ["O", 0.2033, 0.8555, 0.7614], ["Si", 0.8305, 0.3222, 0.9147], ["O", 0.4721, 0.1905, 0.548], ["O", 0.7261, 0.8021, 0.7466], ["O", 0.0802, 0.1773, 0.52], ["Si", 0.6194, 0.7142, 0.7382], ["Al", 0.3248, 0.9705, 0.4707], ["O", 0.9127, 0.6713, 0.9356], ["O", 0.0522, 0.976, 0.6271], ["Al", 0.0385, 0.3267, 0.051], ["O", 0.3475, 0.465, 0.2156], ["Al", 0.0235, 0.283, 0.7703], ["O", 0.5418, 0.4801, 0.8894], ["Si", 0.6303, 0.4556, 0.7956], ["O", 0.1994, 0.9571, 0.9604], ["O", 0.1918, 0.749, 0.3033], ["Si", 0.2682, 0.4991, 0.1101], ["O", 0.6154, 0.6097, 0.2372], ["O", 0.1811, 0.7239, 0.9319], ["O", 0.9696, 0.3305, 0.6408], ["O", 0.4738, 0.5441, 0.3864], ["O", 0.9926, 0.7659, 0.2964], ["O", 0.414, 0.7178, 0.2693], ["Al", 0.1042, 0.8112, 0.412], ["O", 0.5805, 0.3562, 0.711], ["O", 0.7471, 0.4138, 0.8541], ["O", 0.0411, 0.5266, 0.3337], ["O", 0.9047, 0.2471, 0.8336], ["O", 0.1379, 0.1952, 0.7317], ["Si", 0.1468, 0.8518, 0.8782], ["Si", 0.6785, 0.6957, 0.1376], ["Si", 0.948, 0.4137, 0.2935], ["O", 0.0112, 0.3639, 0.1891], ["Si", 0.0028, 0.0354, 0.5173], ["O", 0.3453, 0.6175, 0.8155], ["O", 0.6201, 0.1071, 0.3753], ["O", 0.3176, 0.3745, 0.8493], ["O", 0.4956, 0.1215, 0.7822], ["Si", 0.9069, 0.7627, 0.191], ["O", 0.6481, 0.38, 0.1001], ["Si", 0.2277, 0.3149, 0.9214], ["Al", 0.7686, 0.0372, 0.6127], ["Si", 0.3089, 0.6821, 0.9266], ["O", 0.263, 0.0463, 0.604], ["O", 0.9481, 0.6251, 0.1502], ["O", 0.0604, 0.1761, 0.052], ["O", 0.5517, 0.7407, 0.8453], ["Si", 0.3058, 0.8028, 0.2555], ["Al", 0.3493, 0.0793, 0.2598], ["O", 0.2523, 0.537, 0.4018], ["Si", 0.3605, 0.4737, 0.3497], ["Si", 0.7425, 0.9201, 0.8259], ["O", 0.7752, 0.7699, 0.2096], ["Al", 0.8749, 0.5655, 0.0278], ["O", 0.6539, 0.5757, 0.7267], ["O", 0.1697, 0.5834, 0.1428], ["O", 0.5918, 0.7829, 0.0789], ["Si", 0.3619, 0.2377, 0.4816], ["O", 0.2813, 0.0588, 0.1319], ["O", 0.6663, 0.1616, 0.1719], ["O", 0.4613, 0.1662, 0.2417], ["Si", 0.9234, 0.8114, 0.9593], ["Al", 0.1795, 0.102, 0.0285], ["O", 0.5523, 0.7559, 0.6244], ["O", 0.0964, 0.3469, 0.8912], ["Al", 0.4031, 0.4914, 0.8732], ["O", 0.7759, 0.229, 0.9955], ["O", 0.1084, 0.4305, 0.5191], ["O", 0.9125, 0.4127, 0.9964], ["Si", 0.1917, 0.1699, 0.6176], ["Al", 0.5769, 0.0736, 0.5012], ["Si", 0.5716, 0.8393, 0.5223], ["Al", 0.6814, 0.4357, 0.2316], ["Al", 0.53, 0.8356, 0.9552], ["Al", 0.3282, 0.9306, 0.0364], ["O", 0.2154, 0.3782, 0.0515], ["O", 0.739, 0.5963, 0.0652], ["O", 0.0922, 0.6765, 0.4886], ["O", 0.2594, 0.1803, 0.9397], ["Al", 0.0789, 0.643, 0.2344], ["O", 0.6574, 0.1384, 0.6126], ["O", 0.336, 0.9302, 0.3216], ["Si", 0.1264, 0.5466, 0.4469], ["O", 0.6733, 0.9336, 0.5345], ["O", 0.2869, 0.8285, 0.1313], ["O", 0.3837, 0.7962, 0.9606], ["O", 0.5673, 0.1913, 0.9771], ["Al", 0.1831, 0.9129, 0.635], ["O", 0.3743, 0.3434, 0.3995], ["O", 0.6111, 0.3358, 0.3114], ["O", 0.7953, 0.0159, 0.7505], ["O", 0.8104, 0.8845, 0.9353], ["Si", 0.0182, 0.3234, 0.5214], ["O", 0.9487, 0.843, 0.0914], ["O", 0.8764, 0.0714, 0.5281], ["Si", 0.5213, 0.6593, 0.3279], ["O", 0.2282, 0.8583, 0.5041], ["O", 0.0443, 0.9577, 0.4146], ["O", 0.4548, 0.9895, 0.9775], ["O", 0.4722, 0.9461, 0.5073], ["O", 0.6236, 0.9648, 0.8848], ["O", 0.2726, 0.2714, 0.5742]]}, "run_times": ["r²SCAN and HSE06 on the channel's crystal in our DFT code (8 atoms): 52 s on 16 vCPUs (AMD EPYC).", "melt, quench and vibrations of the glass with PET-MAD, 6 runs (112 atoms): 2,626 to 3,510 s each on 4 vCPUs (AMD EPYC).", "r²SCAN relaxation of the glass in our DFT code, 6 runs (112 atoms): 91 to 248 s each on 16 vCPUs (AMD EPYC, Intel Xeon).", "levels of the glass in our DFT code, once with HSE06 and twice with dielectric-dependent PBE0, 6 runs (112 atoms): 170 to 353 s each on 16 vCPUs (AMD EPYC, Intel Xeon).", "melt and quench of the insulator on the channel with PET-MAD, 10 runs (282 atoms): 1,444 to 2,206 s each on 16 vCPUs (AMD EPYC).", "r²SCAN relaxation of the stack in our DFT code, 10 runs (282 atoms): 277 to 1,041 s each on 16 vCPUs (AMD EPYC, Intel Xeon)."]}